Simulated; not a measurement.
{"formula": "K2LiGdCl6", "space_group": "Fm-3m", "property": "orbital make-up of the electronic states", "method": {"name": "r²SCAN+rVV10, with Löwdin's projections of the states", "program": "our DFT code", "known_error": "In our tests on 61 crystals, our DFT code and VASP agreed within 0.05 eV on a centre and 1 point on a share nine times in ten, but another choice of orbitals often changes a share by 10 to 60% of itself, and typically moves a centre by 0.1 eV, or by 0.3 for an early metal's d and 0.7 for a metal's p."}, "notes": ["Our DFT code projects the states on free atoms' orbitals, made orthogonal by Löwdin's method, and our own script averages over energy, so counts and shares are approximate.", "A shell's centre is the mean energy of the middle 80% of its filled states, over all its element's atoms, and its marks are the means around their 10% and 90% points. Its count includes its share of the bonds, so a formally empty shell has one too.", "r²SCAN puts Gd's filled 4f states about 3 eV too high, and its empty ones too low.", "Energies are from the valence-band top, and states are counted down to −12 eV, or −17 for K 3p, Gd 5d and Cl 3p. A shell may have gaps between its marks, so its centre is a mean and needn't be a level. Weight in a distant band can pull a mark far out, and the centre too.", "The shares of the highest filled and the lowest empty state are means over any states that are degenerate with them. Those within 0.3 eV can differ, since a flatter band nearby can outweigh that state.", "The rest of the states lies in shells that aren't named, such as most elements' outer s, or in no orbital, as between the atoms. Most metals' empty p shells aren't projected on, so their neighbours' counts and shares take in part of that weight.", "The d shell of Gd is wide enough to take in part of the neighbours' states, so its weight in the filled states can be too high.", "These states are calculated without spin–orbit coupling, which would split Gd 4f.", "The remaining notes are on the crystal's structure and ground state.", "The gap of a halide in r²SCAN+rVV10 is typically 25 to 35% too narrow, by our tests.", "r²SCAN+rVV10 can choose the wrong magnetic order, or give one to a crystal that really has none."], "caution": "The crystal's structure or ground state is in some doubt; see the notes after the results.", "structure": {"cell": {"a": 10.24}, "sites": [["K", "8c", 0.25, 0.25, 0.25], ["Li", "4a", 0, 0, 0], ["Gd", "4b", 0.5, 0.5, 0.5], ["Cl", "24e", 0.2432, 0, 0]], "relaxed_in": "r²SCAN+rVV10", "starting_structure": "a calculated one from the Alexandria database"}, "values": {"filled_shells": {"K 3p": {"electrons_per_atom": 6.0, "centre_eV": -11.79, "lower_mark_eV": -11.8, "upper_mark_eV": -11.8}, "Gd 5d": {"electrons_per_atom": 1.8, "centre_eV": null, "lower_mark_eV": null, "upper_mark_eV": -1.1}, "Gd 4f": {"electrons_per_atom": 7.1, "centre_eV": -2.77, "lower_mark_eV": -2.9, "upper_mark_eV": -2.4}, "Cl 3p": {"electrons_per_atom": 5.6, "centre_eV": -1.21, "lower_mark_eV": -2.4, "upper_mark_eV": -0.3}}, "shares_within_0.3_eV_of_the_valence_band_top_percent": {"Cl 3p": 98, "Gd 4f": 1, "the rest": 1}, "shares_within_0.3_eV_of_the_conduction_band_bottom_percent": {"Gd 4f": 98, "Cl 3p": 1, "the rest": 1}, "shares_of_the_highest_filled_state_percent": {"Cl 3p": 100}, "shares_of_the_lowest_empty_state_percent": {"Gd 4f": 98, "the rest": 2}, "other_spins_edge_below_the_valence_band_top_eV": 0.0, "other_spins_edge_above_the_conduction_band_bottom_eV": 0.95, "top_and_bottom_have_opposite_spins": true}, "ground_state": {"method": "r²SCAN+rVV10", "program": "our DFT code", "energy_above_hull_meV_per_atom": 62, "magnetic_order": "ferromagnetic", "kind_of_order_is_decided_in_this_method": false}, "notes_on_the_results": {"notes": ["Part of Gd 5d lies far down, among the s bands, which pull its lower mark down to −13.4 eV, and can pull its centre too, which comes out at −3.51 eV, so neither is given as a value.", "The highest energy at which K 3p holds most of the states is −11.76 eV, and the next band begins 8.50 eV above that.", "The remaining notes are on the crystal's structure and ground state.", "The magnetic order is undecided, since the lowest states are too close to rank with confidence. The spins lie 7.2 Å or more apart and hardly couple, so they would be paramagnetic at all but the lowest temperatures."]}, "run_times": {"this_property": ["Our DFT code, r²SCAN+rVV10 single point with density of states (10 atoms, 5×5×5 k-mesh, 10×10×10 k-mesh for the density of states, spin-polarised): 34 s on 16 vCPUs (Intel Xeon)."]}}